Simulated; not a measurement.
{"series": "The resistivity of foreign atoms on the Al site 2b of Ni5Al3", "what_changes": "the foreign element", "about": "These values are gathered from the members' own records, and the series may have further members that aren't given here. A pair of members is compared in the methods that have both. The methods disagree on it if two put it in opposite orders, each by more than any stated margin, and it's otherwise too close to tell if one is within that margin. Signs are counted likewise. A percentage is null where the mean size is within the margin. Agreement between methods doesn't show that they're right.", "quantities": [{"quantity": "the added resistivity in the dilute limit, in µΩ·cm per at.%, as a mean over directions", "methods_and_checks": ["The cold residual resistivity of a lone relaxed defect, by plane-wave PAW DFT, with no spin–orbit coupling. This method passed its lab check on elemental metals. The main method differed from the measured residual resistivities of 67 solutes and vacancies, in 12 elemental metals, by 30% on average, where our limit for passing is 35%. The 6 vacancies were off by a factor of 1.6 on average (5 too high), and the 12 solutes in cobalt by a factor of 1.6 on average (11 too low). The worst was a magnetic solute, too low by a factor of 4.9 in r²SCAN, but within a quarter in three other functionals. The main method differed from 6 less certain values, among them Ru's only two, by a factor of 2.3 on average. We found no measurement for Rh, Ir or a compound."], "members": [{"member": "N bound to a vacancy on the Al site 2b", "r²SCAN": 36.4, "PBEsol": 34.6, "RPBE": 35.2, "LAK": 39.5}, {"member": "O bound to a vacancy on the Al site 2b", "note": "In r²SCAN it's only metastable, since the same atoms are 0.55 eV lower as a pair: O at a vacancy of Ni, near Ni on the Al site 2b.", "r²SCAN": 36.9, "PBEsol": 35.5, "RPBE": 35.9, "LAK": 38.1}, {"member": "Cl", "r²SCAN": 32.6, "PBEsol": 31.6, "RPBE": 32.1, "LAK": 32.9}], "agreement": {"margin": 0.1, "all methods": {"on_each_member's_sign": {"agree": 3, "disagree": 0}, "on_each_pair's_order": {"agree": 2, "disagree": 1}}, "PBEsol against r²SCAN": {"on_each_member's_sign": {"agree": 3, "disagree": 0}, "on_each_pair's_order": {"agree": 3, "disagree": 0}, "mean_difference": -1.4, "mean_absolute_difference_as_percent_of_the_mean_size": 4.0, "mean_absolute_difference_in_changes_between_members_as_percent_of_their_mean_size": 18.6}, "RPBE against r²SCAN": {"on_each_member's_sign": {"agree": 3, "disagree": 0}, "on_each_pair's_order": {"agree": 3, "disagree": 0}, "mean_difference": -0.9, "mean_absolute_difference_as_percent_of_the_mean_size": 2.5, "mean_absolute_difference_in_changes_between_members_as_percent_of_their_mean_size": 16.3}, "LAK against r²SCAN": {"on_each_member's_sign": {"agree": 3, "disagree": 0}, "on_each_pair's_order": {"agree": 2, "disagree": 1}, "mean_difference": 1.53, "mean_absolute_difference_as_percent_of_the_mean_size": 4.3, "mean_absolute_difference_in_changes_between_members_as_percent_of_their_mean_size": 65.1}}}]}